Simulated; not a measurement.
{"formula": "Rh3Pt5", "space_group": "Cmmm", "property": "magnetic ground state among collinear orders", "method": {"name": "r²SCAN", "program": "dft", "known_error": "On metals with no moment on V to Ni or in an f shell in our tests, it told rightly whether a magnet has a net moment or is an antiferromagnet in 4 of 7, gave moments to 7 of 18 that have no magnetic order, and made weak magnets' moments several times too large. Its competing phases and elements may have used any of our builds. Put on one zero, their energies agreed within 0.13 meV per atom in nine of ten, but about one magnetic run in fifty ended in another state."}, "notes": ["The moments are spins alone, and a site's is that within a sphere whose radius is about 0.4 of its atom's shortest bond.", "A label such as Rh1 counts that element's sites, in the structure's order.", "The values with spin–orbit coupling rest on a further run, with no atom moved and the spins started along c. All the others leave it out.", "The polarisation is averaged over about 0.1 eV.", "The magnetic orders were compared without spin–orbit coupling, which is strong on Rh, and can change which is lowest.", "r²SCAN can give a metal moments that are too large, or that the real one lacks, and can choose the wrong order."], "caution": "Some of these results are doubtful; see the notes after them.", "values": {"magnetic_order": "ferromagnetic", "kind_of_order_is_decided_in_this_method": true, "net_moment_μB_per_formula_unit": 3.63, "magnetisation_T": 0.36, "site_moments_μB": {"Rh1": 0.83, "Rh2": 0.63, "Pt1": 0.25, "Pt2": 0.36, "Pt3": 0.35}, "spin_polarisation_at_fermi_level_percent": 20, "with_spin_orbit": {"sizes_of_spin_moments_μB": {"Rh": {"from": 0.28, "to": 0.4}, "Pt": 0.14}, "net_spin_moment_μB_per_formula_unit": 1.61}, "without_it_on_the_same_k_points": {"sizes_of_spin_moments_μB": {"Rh": {"from": 0.49, "to": 0.71}, "Pt": {"from": 0.18, "to": 0.29}}, "net_spin_moment_μB_per_formula_unit": 2.91}, "list_of_orders": [{"order": "parallel spins", "energy_meV_per_magnetic_atom": 0}, {"order": "no moments", "energy_meV_per_magnetic_atom": 13.3}]}, "structure": {"cell": {"a": 7.807, "b": 7.769, "c": 3.895}, "sites": [["Rh", "2a", 0, 0, 0], ["Rh", "4j", 0, 0.248, 0.5], ["Pt", "2b", 0.5, 0, 0], ["Pt", "4e", 0.25, 0.25, 0], ["Pt", "4h", 0.247, 0, 0.5]], "relaxed_in": "r²SCAN", "starting_structure": "a calculated one from the Alexandria database"}, "ground_state": {"method": "r²SCAN", "program": "dft", "energy_above_hull_meV_per_atom": 9}, "notes_on_the_results": {"notes": ["By their coarse meshes of k-points, the list's energies can be several meV off.", "This is the lowest state found from 41 collinear starts. The list's distances and energies, per Rh, are from rougher runs with fewer k-points, on the structure relaxed from parallel spins. With the two compared states relaxed and with the full k-points, the best other state lies 10.3 meV per Rh higher."]}}